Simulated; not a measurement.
{"formula": "LiCl·H2O", "space_group": "Cmcm", "property": "Seebeck coefficient against doping and temperature", "of": {"carriers": "electrons"}, "method": {"name": "Boltzmann equation at a constant relaxation time, on HSE06's bands with spin–orbit coupling, as our own script fitted them to its levels and r²SCAN's", "program": "The DFT code and BoltzTraP2 26.3.1", "known_error": "In our only tests with gaps over 1 eV in r²SCAN, on three oxides and TiCoSb, whose gaps reach 2.2 eV, it fell short of all 14 measured coefficients, typically by a third."}, "notes": ["BoltzTraP2 interpolated the bands from 179 k-points that symmetry leaves distinct, and misses further points near the edges by about 2 meV.", "Each mass is that of one parabolic band with as many electrons and the same conductivity or Seebeck coefficient.", "The values without an axis are for grains of all orientations side by side.", "While one sign of carrier conducts, the coefficient depends on how the relaxation time changes with energy, and not on its length. The second set of values has scattering in proportion to the density of states, which in doped crystals missed measurements by more, nearly always falling short, and sometimes had the wrong sign.", "The highest power factor is sought among the dopings of 10¹⁷ to 10²¹ per cm³ that give the coefficient the carriers' own sign, and leave the Fermi level within 0.5 eV of the gap.", "Doping only moves the Fermi level in the static crystal's bands, which is crude at 10²¹ per cm³. Phonon drag and polarons are left out, and whether the crystal can be so doped or so heated isn't calculated.", "The remaining notes are on the crystal's structure and ground state.", "The gap in r²SCAN is typically 20 to 30% too narrow, by our tests."], "caution": "Some of these results are doubtful; see the notes after them.", "values": {"net_doping_per_cm3": [1e+18, 1e+19, 1e+20, 1e+21], "seebeck_coefficient_microvolt_per_K": {"300 K": [-396, -206, -65, null], "600 K": [-486, -291, -118, null], "900 K": [-539, -343, -160, null]}, "seebeck_coefficient_with_scattering_by_density_of_states_microvolt_per_K": {"300 K": [-347, -164, -42, null], "600 K": [-438, -244, -83, null], "900 K": [-490, -294, -117, null]}, "seebeck_coefficient_by_axis_microvolt_per_K": {"a": {"300 K": [-396, -206, -65, null], "600 K": [-486, -291, -119, null], "900 K": [-540, -343, -160, null]}, "b": {"300 K": [-396, -206, -64, null], "600 K": [-486, -290, -118, null], "900 K": [-539, -342, -159, null]}, "c": {"300 K": [-396, -206, -65, null], "600 K": [-486, -291, -119, null], "900 K": [-539, -343, -160, null]}}, "conductivity_over_relaxation_time_1e18_per_ohm_m_s": {"300 K": [0.06, 0.59, 5.7, null], "600 K": [0.058, 0.58, 5.6, null], "900 K": [0.056, 0.56, 5.5, null]}, "conductivity_over_relaxation_time_by_axis_1e18_per_ohm_m_s": {"a": {"300 K": [0.052, 0.52, 5.0, null], "600 K": [0.051, 0.51, 4.9, null], "900 K": [0.05, 0.5, 4.8, null]}, "b": {"300 K": [0.065, 0.65, 6.2, null], "600 K": [0.063, 0.63, 6.1, null], "900 K": [0.062, 0.61, 6.0, null]}, "c": {"300 K": [0.061, 0.61, 5.9, null], "600 K": [0.06, 0.59, 5.8, null], "900 K": [0.058, 0.58, 5.7, null]}}, "fermi_level_above_the_conduction_band_bottom_eV": {"300 K": [-0.05, 0.02, 0.16, null], "600 K": [-0.16, -0.04, 0.15, null], "900 K": [-0.29, -0.11, 0.12, null]}, "conductivity_mass_in_electron_masses": {"300 K": [0.47, 0.48, 0.5, null], "600 K": [0.49, 0.49, 0.5, null], "900 K": [0.5, 0.5, 0.51, null]}, "seebeck_mass_in_electron_masses": {"300 K": [0.47, 0.47, 0.48, null], "600 K": [0.47, 0.47, 0.48, null], "900 K": [0.48, 0.48, 0.48, null]}, "highest_power_factor_over_relaxation_time_1e10_W_per_m_K2_s": {"300 K": 2.9, "600 K": 7.9, "900 K": 14}, "doping_at_that_power_factor_per_cm3": {"300 K": 3e+19, "600 K": 8e+19, "900 K": 1e+20}, "seebeck_coefficient_at_that_power_factor_microvolt_per_K": {"300 K": -129, "600 K": -133, "900 K": -136}, "gap_of_these_bands_eV": 6.93}, "structure": {"cell": {"a": 7.592, "b": 7.681, "c": 7.591}, "sites": [["Li", "4a", 0, 0, 0], ["Li", "4c", 0, 0.3197, 0.25], ["O", "8f", 0, 0.2652, 0.507], ["H", "16h", 0.1004, 0.3147, 0.5705], ["Cl", "8g", 0.2389, 0.0248, 0.25]], "relaxed_in": "r²SCAN", "starting_structure": "a measured one from the Crystallography Open Database"}, "ground_state": {"method": "r²SCAN", "program": "dft", "energy_above_hull_meV_per_atom": 0, "magnetic_order": "none"}, "notes_on_the_results": {"notes": ["The bands are r²SCAN's, corrected by a fit to HSE06's own levels at 46 k-points. Near the edges the fit misses a point that is left out of it by about 2 meV, on average.", "The bands have a gap of 6.93 eV, against a gap of 6.15 eV in r²SCAN with spin–orbit coupling.", "Within 0.3 eV of their bottom, the conduction bands have minima at Γ (one valley).", "A null Seebeck coefficient at one doping is where the Fermi level would lie over 0.5 eV beyond the gap, which wasn't calculated."]}, "run_times": {"this_property": ["r²SCAN+SOC single point with band energies, 5 runs (20 atoms, 36 k-points): from 7 s (bands at 12 k-points) to 20 s (bands at 117 k-points) on 16 vCPUs (AMD EPYC), summing to 64 s.", "Gaussian-process model of a hybrid's correction to the bands, 3 runs: 2 s each on 4 vCPUs (AMD EPYC), summing to 6 s.", "HSE06+SOC single point with band energies, 2 runs (20 atoms, 32 k-points, light settings): 79 s (bands at 15 k-points) and 1.7 min (bands at 19 k-points) on 16 vCPUs (AMD EPYC).", "BoltzTraP2, band interpolation and Boltzmann transport (20 atoms, 14 bands, 179 irreducible k-points): 5 s on 4 vCPUs (AMD EPYC).", "BoltzTraP2, band interpolation and search for valleys (20 atoms, 14 bands, 179 irreducible k-points): 3 s on 4 vCPUs (AMD EPYC).", "Together these used 67 vCPU-minutes."]}}